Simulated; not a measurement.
{"formula": "Cs3As", "space_group": "P6_3cm", "property": "relaxed structure and ground state", "method": {"name": "BEEF-vdW", "program": "VASP 6.6.1", "in_general": "The crystal is relaxed with density functional theory in VASP, a plane-wave PAW code, using BEEF-vdW, a nonlocal van der Waals functional that was trained on molecules, solids and surfaces, with spin. DFT starts from a learned potential's guess (PET-MAD or PET-OMat) where that lies near the starting structure, and from the starting structure too where the guess goes far. A few collinear magnetic orders are tried wherever a moment survives, and the relaxation keeps the starting symmetry unless such an order lowers it. All this is at 0 K, for perfectly ordered crystals, without zero-point energy, spin–orbit coupling or a Hubbard U. VASP gives the energies, forces and stresses, and our own optimiser moves the atoms and the cell, with the stress corrected for the finite cutoff."}, "structure": {"cell": {"a": 11.255, "c": 11.575}, "sites": [["Cs", "2a", 0, 0, 0], ["Cs", "4b", "1/3", "2/3", 0.1188], ["Cs", "6c", 0.284, 0, 0.2404], ["Cs", "6c", 0.377, 0, 0.9042], ["As", "6c", 0.3262, 0, 0.5734]], "relaxed_in": "BEEF-vdW", "starting_structure": "a measured one from the Crystallography Open Database", "before_relaxation": {"space_group": "P6_3cm", "cell": {"a": 10.783, "c": 11.147}, "sites": [["Cs", "2a", 0, 0, 0], ["Cs", "4b", "1/3", "2/3", 0.1258], ["Cs", "6c", 0.2957, 0, 0.2427], ["Cs", "6c", 0.3669, 0, 0.9112], ["As", "6c", 0.3284, 0, 0.5773]]}}, "values": {"volume_Å3_per_atom": 52.91, "density_g_per_cm3": 3.72, "formation_energy_eV_per_atom": -0.288, "band_gap_eV": 0.0, "magnetic_order": "none"}, "measured": ["Measured at an unlisted temperature: a = 10.783 Å and c = 11.147 Å (Hirt and Deiseroth, Zeitschrift für Kristallographie - New Crystal Structures 218, 6, 2003; COD 8100296). The relaxed volume is 13.1% larger. In the measured cell, the relaxed fractional coordinates put every atom within 0.13 Å of its measured place."], "notes_on_the_results": {"notes": ["Relaxed Cs₃As: space group P6_3cm, 24 atoms in the primitive cell, 52.91 Å³ per atom, 3.72 g/cm³", "Neighbours: Cs1 has 3 As at 3.77 Å [CsAs₃, with angles of 115°]. Cs2 has 3 As at 3.83 Å [CsAs₃, with angles of 118°]. Cs3 has 3 As (1 at 3.88 and 2 at 3.96 Å) [CsAs₃, with angles of 107 and 122°]. Cs4 has 4 As (2 at 3.87 and 2 at 4.44 Å) and 7 Cs at 4.03 to 4.39 Å [CsAs₄ tetrahedron, uneven bonds, angles 91 to 129°]. As has 10 Cs (8 at 3.77 to 3.96 and 2 at 4.44 Å).", "Formation energy: −0.288 eV per atom, from bcc Cs (space group Im-3m) and grey As (space group R-3m).", "Magnetism: no moments survive from a start with parallel spins.", "Band gap (BEEF-vdW): none, as the valence and conduction bands overlap, by at least 0.07 eV. The density of states at the Fermi level, averaged over about 0.1 eV, is 0.09 per eV per atom."]}, "run_times": {"this_calculation": ["VASP, BEEF-vdW single point (24 atoms, 2×2×2 k-mesh, spin-polarised, light settings): 3.8 min on 32 vCPUs (AMD EPYC).", "The learned potential PET-OMat, finite-difference Hessian to precondition DFT's relaxation, 2 runs (24 atoms): 8 to 10 s each on 4 vCPUs (AMD EPYC).", "VASP, BEEF-vdW relaxation, 2 runs (24 atoms): 16 min (3×3×3 k-mesh, 4 steps) and 20 min (4×4×4 k-mesh, 3 steps) on 32 vCPUs (AMD EPYC).", "VASP, BEEF-vdW single point with band energies (24 atoms, 4×4×4 k-mesh, bands at 99 k-points): 25 min on 32 vCPUs (Intel Xeon).", "Together these used 35 vCPU-hours."]}}